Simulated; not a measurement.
{"title": "Selective deposition: a molecule's loss from a full layer of BuPO₃H₂ [butylphosphonic acid] on bare C54-TiSi₂(001), by heat", "notation": "A star marks what is bound to the surface. Where an atom or a bond is called the face's, it may be the layer's.", "scope": "Only a few sorts of loss were searched, and “the by-product” is whatever leaves the layer. The molecule's going back as it came isn't among them. What a scission leaves on the metal wasn't followed further. No other isomer of what leaves was searched.", "series": [{"series": "Selective deposition: a molecule's loss from a layer of BuPO₃H₂ [butylphosphonic acid] on each surface, by heat", "what_changes": "the surface"}, {"series": "Selective deposition: a molecule's loss from a layer of each inhibitor on bare C54-TiSi₂(001), by heat", "what_changes": "the inhibitor"}], "method": {"slab": "The slab was cut from the bulk crystal, with 4 atomic layers. The lowest 2 are held at the bulk's places. It carries a layer of PC₄H₁₀O₃ and H from BuPO₃H₂, held by O–Ti bonds (BuPO₃H₂ → PC₄H₁₀O₃* + H*), with 6 in the cell, or 3.8 per nm². Learned potentials proposed that packing, and it's full by our own criterion. For each sort of loss up to three molecules were tried, from the half that the potential finds better held (or the nearest pairs, for a disulfide), and the easiest is given. A weaker one may go sooner, and the last ones later. For this record DFT relaxed all but the 48 held atoms of the slab's 210 (Ti₃₂Si₆₄P₆C₂₄H₆₆O₁₈), in a periodic cell of 12.55 by 12.62 Å at 98° (1.57 nm²) that is 32.5 Å high.", "dft": "Plane-wave PAW DFT, with a cutoff of 540 eV (around which the plane waves fade out), a 2×2 mesh of k-points shifted from Γ by 0.5 and 0.5 of a step, Gaussian smearing of 0.2 eV and a dipole correction. Structures were converged on r²SCAN+rVV10's own forces, to 0.03 eV/Å unless a doubt says otherwise, by our optimiser, in which a learned potential only chooses the next point. Each energy is then a single point with a search for lower electronic states, magnetic ones included. The values in optB88-vdW, rev-vdW-DF2 and RPBE are such single points on r²SCAN+rVV10's structures, and not those methods' own minima or saddles. RPBE has no dispersion term, so can put a state that dispersion binds, as it does a large adsorbed molecule, far too high.", "search_for_reactions": "The sorts of reaction were chosen by rule, from the molecule's groups and the face's sites. Each was searched with the potential PET-MAD (PET-MAD-S 1.6, learned from r²SCAN without spin), with D3(BJ) added, from many conformers at a few sites of each kind, by climbing from half-made bonds and by driving them. DFT followed the likeliest paths of the likeliest sorts, going by their tops and by how firmly their products are held. A product is its own path's, and a lower one may lie at another site. A saddle has a negative curvature in DFT, and was followed down on both sides. No barrier was searched for between the layer and a path's own start. A lower path, or another reaction altogether, may exist.", "warnings": "The optimiser's points go through the program's interface for dynamics, which can warn of a trajectory's energy whenever the search jumps to an unrelated structure. A real change of electronic state at a given structure shows against its single point, and is then listed as a doubt.", "states": "All of these are r²SCAN+rVV10's, unless a key names another method. An atom's number is its place in the cell, and a bonded neighbour is any atom within about 1.3 times the sum of the covalent radii, which at a saddle can be a mere contact. Energies count from the surface before the step, with any arriving gas far away. An imaginary wavenumber is from DFT's curvature along a direction that the optimiser's model gave, so its size is a lower limit. The dipole is the whole cell's, and is positive where its positive end is on top. Lists of vibrations hold the other atoms still, and so can give a smaller imaginary one. Positions are those of the molecule and the atoms that hold it, with the vacuum along +z."}, "known_errors": ["This method's transition states missed our check against measurements: r²SCAN+rVV10 put 18 of 19, mostly of small molecules on silicon and metals, lower against the gas than experiments do, and was off by 0.38 eV on average (76% of their mean size, or 3.7 decades in a rate at 250 °C), and rev-vdW-DF2 by 0.30 eV (59%). A second check judged r²SCAN+rVV10's mean errors by pass marks that we fixed beforehand. Its measurements are mostly of small molecules, and its desorptions mostly of weakly bound ones, near 200 K. The 55 free-energy barriers to desorption from metals were 22% off, mostly too high, which passes, but is no better than guessing one value for all (rev-vdW-DF2 was 30% off, mostly too low, and misses). Without Au and Ag r²SCAN+rVV10's error is 32%, which would miss. The 31 on bare oxides and graphite were 18% off, which passes (rev-vdW-DF2 was 29% off, and misses). The 20 prefactors of desorption were 1.5 decades off, mostly too high, which only just passes, but is no better than guessing one value for all. The 16 free-energy barriers to a first reaction on metals were 26% off, mostly too low, which misses (rev-vdW-DF2 was 26% off, mostly too low, and misses). The 14 free-energy barriers to a layer's decomposition on metals were 51% off, mostly too high, which misses, and is no better than guessing one value for all (rev-vdW-DF2 was 50% off, and misses). The worst was four times too high, in a perfect layer that left its fragments no free site, and 3 more layers gave no value. The 10 chances that a precursor reacts at a collision were 4.2 decades off, too high in 8, which misses, and is no better than guessing one value for all (rev-vdW-DF2 was 4.0 decades off, too high in 8, and misses). About half of those references are our estimates from the dose that saturates a face, whereas the calculation is for its best site. The 12 chances that H₂ or CH₄ reacts at a collision with a metal were 1.6 decades off, too high in 12, which passes (rev-vdW-DF2 was 1.0 decades off, too high in 10, and passes). The 43 full layers' densities were 27% off, which misses. On metals the outcome was right for 42 of 43 molecules that react on heating, and 18 of 27 that leave whole, which misses. Another 5 of its slowest cases hadn't ended. No rate was checked for a precursor of Mo, Ru or Hf, on a native oxide, or for any precursor on a layer.", "Outside the rates, energies are electronic ones, extrapolated to no smearing, with no zero-point, thermal or entropy terms and no spin–orbit coupling. They hold for this slab and coverage, and the slab's size wasn't varied for this case.", "The layer is one small, perfect patch, and its neighbours' rearranging adds noise to every energy. A molecule beside a gap, a step or an earlier loss may go much sooner. One that has made further bonds to the face or to its neighbours, which this layer leaves out, may go much later.", "These are calculated steps on ideal slabs, and no forecast of whether or where a film grows, even where the methods agree. A rule that we built on such steps called 22 of 50 published cases of selective deposition rightly (44%), where always saying “no selectivity” gets 25.", "The TiSi₂(001) slab isn't in its lowest form. The values here count from the slab as it was prepared, unless they say otherwise. We didn't test whether a state has taken a lower form."], "doubts": ["An acid's layer on a metal may also decompose by C–H scission, which wasn't searched, and so may go far sooner than this.", "Some of these results are doubtful; see the notes after them."], "reactions": [{"sort": "P–O scission", "equation": "C₄H₁₀O₃P* → C₄H₁₀O₂P* + O*", "reacting_bonds": {"where_the_path's_search_began": "with the P brought to a Ti atom bonded to one O, eight Si and two Ti, for the third molecule that was tried", "bonds_to_break": ["P120–O121"], "pairs_that_the_search_drew_together": ["P120–Ti73"]}, "outcome": "One saddle was found on the path.", "values": [{"quantity": "energy of the highest saddle, from the surface before it", "eV": {"r²SCAN+rVV10": 1.73, "optB88-vdW": 1.59, "rev-vdW-DF2": 1.5, "RPBE": 1.69}, "agreement": "The slab's 3 methods with dispersion agree on the sign, and span 0.23 eV, or 13% of r²SCAN+rVV10's value. RPBE, without dispersion, has the same sign as r²SCAN+rVV10."}, {"quantity": "reaction energy with all the products on the surface, from the surface before it", "eV": {"r²SCAN+rVV10": 0.43, "optB88-vdW": 0.35, "rev-vdW-DF2": 0.32, "RPBE": 0.55}, "agreement": "The slab's 3 methods with dispersion agree on the sign, and span 0.11 eV, or 26% of r²SCAN+rVV10's value. RPBE, without dispersion, has the same sign as r²SCAN+rVV10."}], "states": [{"state": "the path's start", "is": "a minimum", "energy_eV": 0.0, "lengths_Å": {"P120–O121": 1.54, "P120–Ti73": 3.39}}, {"state": "the saddle", "is": "a saddle", "energy_eV": 1.73, "lengths_Å": {"P120–O121": 1.76, "P120–Ti73": 2.66}, "imaginary_wavenumber_per_cm": 287, "bonded_neighbours_Å": {"Ti73": "O122 1.93, 8 Si at 2.66 to 2.79, P120 2.66", "P120": "O123 1.57, O122 1.59, O121 1.76, C119 1.80, Ti73 2.66", "O121": "P120 1.76, Si89 1.84, Ti78 2.06"}, "bader_charges_e": {"Ti73": 1.45, "P120": 2.94, "O121": -1.53}, "work_function_eV": 3.57, "dipole_e_Å": 0.26, "other_bonds_since_the_reactants": "Si89–O121 formed, and Si85–Si89 parted"}, {"state": "the path's end", "is": "a minimum", "energy_eV": 0.43, "lengths_Å": {"P120–O121": 2.85, "P120–Ti73": 2.51}, "bonded_neighbours_Å": {"Ti73": "O122 2.05, P120 2.51, 8 Si at 2.55 to 2.77", "P120": "O122 1.55, O123 1.57, C119 1.81, Ti73 2.51, Si89 2.68", "O121": "Si85 1.73, Si89 1.76, Ti78 2.08"}, "bader_charges_e": {"Ti73": 1.4, "P120": 2.33, "O121": -1.66}, "work_function_eV": 3.51, "dipole_e_Å": 0.32, "other_bonds_since_the_reactants": "Si85–O121, Si89–P120 and Si89–O121 formed"}], "vibrations_at_its_top": {"method": "r²SCAN+rVV10, harmonic, with imaginary wavenumbers written as negative", "moving_atoms": "O2PSiTi", "zero_point_energy_less_the_reactants_eV": -0.07, "wavenumbers_per_cm": [838, 638, 611, 548, 485, 346, 319, 295, 280, 257, 252, 235, 211, 172, -244]}, "positions_Å": {"the saddle": "Ti73 0.38 2.31 12.65; Ti78 -3.77 0.82 12.45; Si89 -2.17 3.00 12.42; C119 -1.82 3.42 15.78; P120 -1.32 2.09 14.68; O121 -2.87 2.06 13.83; O122 0.26 2.27 14.58; O123 -1.54 0.73 15.44", "the path's end": "Ti73 0.46 2.31 12.57; Ti78 -3.84 0.83 12.39; Si85 -4.47 3.80 13.30; Si89 -2.00 2.98 12.45; C119 -1.38 3.70 15.77; P120 -0.77 2.33 14.75; O121 -3.33 2.51 13.50; O122 0.77 2.41 14.59; O123 -1.25 1.08 15.57"}}, {"sort": "P–C scission", "equation": "C₄H₁₀O₃P* → C₄H₉* + HO₃P*", "reacting_bonds": {"where_the_path's_search_began": "with the C brought to a Ti atom bonded to one O, eight Si and two Ti, for the third molecule that was tried", "bonds_to_break": ["P120–C119"], "pairs_that_the_search_drew_together": ["C119–Ti73"]}, "outcome": "One saddle was found on the path.", "values": [{"quantity": "energy of the highest saddle, from the surface before it", "eV": {"r²SCAN+rVV10": 2.96, "optB88-vdW": 2.74, "rev-vdW-DF2": 2.66, "RPBE": 3.41}, "agreement": "The slab's 3 methods with dispersion agree on the sign, and span 0.30 eV, or 10% of r²SCAN+rVV10's value. RPBE, without dispersion, has the same sign as r²SCAN+rVV10."}, {"quantity": "reaction energy with all the products on the surface, from the surface before it", "eV": {"r²SCAN+rVV10": 2.47, "optB88-vdW": 2.25, "rev-vdW-DF2": 2.24, "RPBE": 3.1}, "agreement": "The slab's 3 methods with dispersion agree on the sign, and span 0.23 eV, or 9% of r²SCAN+rVV10's value. RPBE, without dispersion, has the same sign as r²SCAN+rVV10."}], "states": [{"state": "the saddle", "is": "a saddle", "energy_eV": 2.96, "lengths_Å": {"P120–C119": 2.27, "C119–Ti73": 2.46}, "imaginary_wavenumber_per_cm": 222, "bonded_neighbours_Å": {"Ti73": "H131 2.06, O122 2.18, C119 2.46, Si81 2.62, Si83 2.63, Si66 2.71, Si57 2.73, Si93 2.77, Si89 2.78, Si90 2.82", "C119": "H132 1.09, H131 1.13, C118 1.52, P120 2.27, Ti73 2.46", "P120": "O123 1.60, O122 1.64, O121 1.65, C119 2.27, Si89 2.54"}, "bader_charges_e": {"Ti73": 1.42, "C119": -0.35, "P120": 2.37}, "work_function_eV": 3.79, "dipole_e_Å": 0.08, "other_bonds_since_the_reactants": "Ti73–H131, Si86–O122 and Si89–P120 formed"}, {"state": "the path's end", "is": "a minimum", "energy_eV": 2.47, "lengths_Å": {"P120–C119": 3.19, "C119–Ti73": 2.22}, "bonded_neighbours_Å": {"Ti73": "C119 2.22, O122 2.29, Si83 2.62, Si81 2.67, Si66 2.76, Si57 2.77, Si90 2.78, Si89 2.79, Si93 2.82", "C119": "H132 1.10, H131 1.10, C118 1.54, Ti73 2.22", "P120": "O121 1.57, O123 1.59, O122 1.65, Si89 2.69"}, "bader_charges_e": {"Ti73": 1.49, "C119": -0.41, "P120": 2.45}, "work_function_eV": 3.84, "dipole_e_Å": 0.03, "other_bonds_since_the_reactants": "Si86–O122 and Si89–P120 formed"}]}], "rates": {"about": "Rates are by transition-state theory, from each named method's energies on r²SCAN+rVV10's structures, with a value for each temperature. The spread is the range of the methods' logarithms. rev-vdW-DF2 and optB88-vdW are close kin, so their agreement shows little. Gases are ideal, with their translation, rigid rotation, symmetry number and spin. Calculated vibrations are r²SCAN+rVV10's harmonic ones, of the whole molecule and of the surface's light atoms that it engages. A small imaginary one counts as real, and any under 50 cm⁻¹ is raised to that. Estimated vibrations come from a rule of ours, which turns a gas's rigid motions into soft vibrations and is fitted to calculated ones, so their prefactors are only typical ones. On 919 calculated states, most of them outside that fit, it misses the free energy's thermal part by 12% on average (about 13-fold in a rate at 280 °C), and by far more with bulky ligands, so it's shifted to match a like calculated state where there is one. “At once” marks a constant over kT/h, about 10¹³ s⁻¹, where this theory fails and no spread is given. A reaction's rate is how fast an unreacted site is converted for good, if that were its only reaction. A product can fall back until its by-product leaves, or until a further step uses it up, which is assumed to take a second. Only the time that a site spends unreacted is counted, so a rate can exceed that step's. Tunnelling, other conformers and a weakly bound molecule's free gliding are left out, so the spread isn't the whole error. These are single steps on an ideal face, and not rates of growth.", "celsius": [150, 250, 350, 450], "reactions": [{"equation": "C₄H₁₀O₃P* → C₄H₁₀O₂P* + O*", "note": "By r²SCAN+rVV10 at 350 °C its product mostly falls back, so its rate rests on the assumed further step, and would be higher if that is quicker, as when its parts move apart on the metal or one of them desorbs.", "vibrations": "calculated and estimated", "over_its_transition_state": {"log10_prefactor_per_second_at_250_C": 13.3, "arrhenius_activation_energy_eV_at_250_C": {"r²SCAN+rVV10": 1.7, "rev-vdW-DF2": 1.47, "optB88-vdW": 1.56}, "log10_rate_constant_per_second": {"r²SCAN+rVV10": [-7.0, -3.1, -0.5, 1.4], "rev-vdW-DF2": [-4.2, -0.9, 1.4, 3.0], "optB88-vdW": [-5.3, -1.8, 0.7, 2.4], "spread": [2.8, 2.2, 1.9, 1.6]}}, "log10_reverse_rate_constant_per_second": {"r²SCAN+rVV10": [-3.3, -0.1, 2.1, 3.7], "rev-vdW-DF2": [-1.8, 1.1, 3.1, 4.5], "optB88-vdW": [-2.5, 0.5, 2.6, 4.1], "spread": [1.5, 1.2, 1.0, 0.8]}, "log10_rate_of_first_reaching_its_product_per_site_per_second": {"r²SCAN+rVV10": [-7.0, -3.1, -0.5, 1.4], "rev-vdW-DF2": [-4.2, -0.9, 1.4, 3.0], "optB88-vdW": [-5.3, -1.8, 0.7, 2.4], "spread": [2.8, 2.2, 1.9, 1.6]}, "log10_rate_per_site_per_second_if_it_were_the_only_reaction": {"r²SCAN+rVV10": [-7.0, -3.4, -2.6, -2.2], "rev-vdW-DF2": [-4.2, -2.0, -1.7, -1.5], "optB88-vdW": [-5.3, -2.4, -2.0, -1.7], "spread": [2.8, 1.4, 0.9, 0.7]}}, {"equation": "C₄H₁₀O₃P* → C₄H₉* + HO₃P*", "note": "By r²SCAN+rVV10 at 150 °C its product mostly falls back, so its rate rests on the assumed further step, and would be higher if that is quicker, as when its parts move apart on the metal or one of them desorbs.", "vibrations": "estimated", "over_its_transition_state": {"log10_prefactor_per_second_at_250_C": 13.3, "log10_rate_constant_per_second": {"r²SCAN+rVV10": [-22.2, -15.4, -10.8, -7.5], "rev-vdW-DF2": [-18.7, -12.6, -8.4, -5.4], "optB88-vdW": [-19.6, -13.3, -9.0, -5.9], "spread": [3.5, 2.8, 2.4, 2.1]}}, "log10_rate_per_site_per_second_if_it_were_the_only_reaction": {"r²SCAN+rVV10": [-29.4, -23.8, -20.0, -17.3], "rev-vdW-DF2": [-26.6, -21.5, -18.1, -15.6], "optB88-vdW": [-26.8, -21.7, -18.2, -15.8], "spread": [2.8, 2.3, 1.9, 1.7]}}]}, "notes_on_the_results": {"doubts": ["This four-layer slab takes a slight (2×1) distortion, which is calculated and not a measured one.", "In C₄H₁₀O₃P* → C₄H₁₀O₂P* + O* nothing was followed to the gas. Its products lie where the path ended, which may be far above their lowest places. So the molecule may decompose nearly as fast as it crosses that top.", "In C₄H₁₀O₃P* → C₄H₉* + HO₃P* nothing was followed to the gas. Its products lie where the path ended, which may be far above their lowest places. So the molecule may decompose nearly as fast as it crosses that top."]}, "run_times": ["r²SCAN+rVV10 relaxation, with the learned potential PET-MAD choosing the steps (210 atoms): 277 s on 16 vCPUs (Intel Xeon).", "r²SCAN+rVV10 single point, with a search for lower electronic states, 7 runs (210 atoms): 991 to 3,338 s each on 16 vCPUs (AMD EPYC, Intel Xeon).", "search for the step's paths with the learned potential PET-MAD and D3(BJ), 2 runs (210 atoms): 5,537 to 6,259 s each on 32 vCPUs (AMD EPYC).", "r²SCAN+rVV10 search for saddles and their ends in the DFT code, with the learned potential PET-MAD choosing the steps, 2 runs (210 atoms): 3,669 to 4,150 s each on 16 vCPUs (AMD EPYC).", "rev-vdW-DF2 single point, with a search for lower electronic states (210 atoms): 671 s on 16 vCPUs (AMD EPYC).", "optB88-vdW single point, with a search for lower electronic states (210 atoms): 1,512 s on 16 vCPUs (Intel Xeon).", "RPBE single point, with a search for lower electronic states (210 atoms): 469 s on 16 vCPUs (AMD EPYC).", "rev-vdW-DF2 single points on 2 structures in the DFT code, with a search for lower electronic states, 2 runs (210 atoms): 843 to 925 s each on 16 vCPUs (AMD EPYC).", "optB88-vdW single points on 2 structures in the DFT code, with a search for lower electronic states, 2 runs (210 atoms): 935 to 1,125 s each on 16 vCPUs (AMD EPYC).", "RPBE single points on 2 structures in the DFT code, with a search for lower electronic states, 2 runs (210 atoms): 869 to 1,709 s each on 16 vCPUs (AMD EPYC, Intel Xeon).", "r²SCAN+rVV10 force constants by finite differences in the DFT code, 2 runs (210 atoms): 1,111 to 2,037 s each on 16 vCPUs (AMD EPYC, Intel Xeon)."]}